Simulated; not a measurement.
{"formula": "Mg6IrBi2", "space_group": "P-62m", "property": "plasma frequency and Fermi velocity", "method": {"name": "r²SCAN", "program": "The DFT code and BoltzTraP2 26.3.1", "known_error": "In our tests on 28 metals, its plasma frequencies missed the measured ones by 13% in the median and were mostly too high, most of all in the magnets Fe and FeSn, at 1.7 and 2.6 times the measured."}, "notes": ["BoltzTraP2 interpolated the bands from 228 irreducible k-points. The sums over the Fermi surface are at 300 K, without spin–orbit coupling. The plasma frequency is Drude's, unscreened. All electrons are taken to have one mean free path λ, which isn't calculated. Correlations that make electrons heavier are left out."], "values": {"plasma_frequency_eV": 4.3, "rms_fermi_velocity_1e5_m_per_s": 5.91, "resistivity_times_mean_free_path_1e-16_ohm_m2": 16.9, "lowest_plasma_frequency_eV": 4.02, "highest_plasma_frequency_eV": 4.81, "resistivity_times_mean_free_path_along_best_axis_1e-16_ohm_m2": 13.9, "resistivity_times_mean_free_path_along_worst_axis_1e-16_ohm_m2": 18.9}, "structure": {"cell": {"a": 7.568, "c": 4.146}, "sites": [["Mg", "3f", 0.3566, 0, 0], ["Mg", "3g", 0.7712, 0, 0.5], ["Ir", "1a", 0, 0, 0], ["Bi", "2d", "1/3", "2/3", 0.5]], "relaxed_in": "r²SCAN", "starting_structure": "a calculated one from the Alexandria database"}, "ground_state": {"method": "r²SCAN", "program": "dft", "energy_above_hull_meV_per_atom": 44, "magnetic_order": "none"}, "notes_on_the_results": {"notes": ["The plasma frequency is 4.02 eV in the ab plane and 4.81 along c, with a root mean square of 4.30. On their own k-mesh, these sums have 0.46 states per eV and atom at the Fermi level.", "The resistivity times λ is 18.9 × 10⁻¹⁶ Ω m² in the ab plane and 13.9 along c, with a harmonic mean of 16.9."]}, "run_times": {"this_property": ["r²SCAN single point with band energies (9 atoms, 270 k-points, bands at 42 k-points): 19 s on 4 vCPUs (AMD EPYC).", "r²SCAN single point with band energies, 4 runs (9 atoms, 270 k-points): from 10 s (bands at 108 k-points) to 22 s (bands at 320 k-points) on 16 vCPUs (AMD EPYC), summing to 63 s.", "BoltzTraP2, band interpolation and Boltzmann transport, 3 runs (9 atoms, 5 bands): from 6 s (42 irreducible k-points) to 8 s (228 irreducible k-points) on 4 vCPUs (AMD EPYC), summing to 21 s.", "Together these used 19 vCPU-minutes."]}}